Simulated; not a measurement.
{"material": "amorphous Co₈₉Zr₁₁", "nominal_atomic_percent": {"Co": 89.0, "Zr": 11.0}, "how_its_cells_were_made": "The learned potential PET-OMat-S 1.0 cooled 4 melts of about 100 atoms (starting temperature 1800 to 1900 K) at 14 to 45 K/ps, with its pressure corrected to DFT's, to 45% of their starting temperature, and then to 300 K in a few ps. VASP, in r²SCAN at one k-point, with collinear spin from a ferromagnetic start, then relaxed each glass's atoms and volume at 0 K. So fast a quench leaves more disorder than a real glass has, and the composition may really crystallise or unmix.", "cell": "Number 1 of 4. One cell's values scatter about the glass's.", "atoms_in_the_cell": {"Co": 88, "Zr": 11}, "structure": {"method": "A learned potential's quench, relaxed in r²SCAN by VASP.", "cubic_cell_side_angstrom": 10.633, "positions_angstrom": {"Co": [[5.84, 3.24, 1.96], [1.22, 4.95, 2.08], [8.72, 0.34, 0.68], [0.14, 4.08, 7.98], [2.75, 8.71, 1.53], [4.59, 8.27, 8.58], [0.43, 9.66, 3.71], [0.52, 5.94, 6.69], [2.29, 3.96, 6.88], [5.31, 7.24, 4.04], [8.55, 5.59, 7.76], [0.42, 3.76, 5.37], [0.8, 0.49, 0.1], [7.5, 0.91, 7.49], [7.96, 6.06, 3.84], [5.02, 3.16, 4.34], [2.28, 9.21, 10.07], [7.56, 4.77, 1.7], [0.24, 9.14, 1.4], [2.88, 4.87, 0.31], [9.33, 9.25, 5.25], [7.16, 8.75, 3.46], [3.51, 4.05, 2.48], [6.67, 3.48, 10.47], [7.37, 3.65, 3.8], [0.63, 7.8, 5.22], [10.24, 8.4, 7.45], [1.5, 6.89, 0.27], [2.21, 0.21, 2.37], [6.24, 7.71, 10.34], [7.14, 7.06, 1.83], [8.84, 4.49, 5.68], [7.45, 10.51, 5.4], [7.5, 5.76, 10.03], [1.44, 1.0, 4.54], [6.98, 2.59, 5.84], [8.51, 7.73, 9.19], [0.72, 1.9, 6.8], [3.75, 0.73, 4.36], [3.29, 6.42, 2.17], [4.64, 7.67, 6.23], [8.98, 4.03, 9.57], [9.33, 10.23, 9.19], [3.31, 0.75, 0.3], [5.94, 1.15, 0.61], [6.99, 9.94, 9.52], [7.89, 1.74, 9.59], [2.07, 5.43, 8.84], [6.99, 8.02, 5.63], [9.09, 2.69, 7.26], [5.02, 7.95, 1.84], [9.71, 0.26, 6.98], [8.04, 9.12, 7.4], [1.12, 9.98, 6.08], [5.51, 5.23, 3.18], [7.08, 3.64, 7.98], [3.6, 9.83, 6.46], [2.76, 2.92, 4.79], [6.57, 7.18, 7.87], [9.42, 7.85, 3.28], [1.06, 10.54, 8.37], [10.44, 6.28, 9.02], [5.35, 9.59, 4.77], [6.71, 9.63, 1.32], [4.56, 10.19, 2.26], [0.07, 0.93, 2.3], [10.57, 5.89, 4.18], [4.75, 9.62, 10.49], [1.79, 2.58, 1.08], [3.78, 7.14, 10.47], [5.83, 9.72, 7.26], [9.01, 6.91, 5.88], [8.65, 8.58, 0.71], [10.24, 1.87, 9.2], [9.55, 4.15, 3.33], [1.12, 7.34, 2.73], [4.55, 3.36, 6.67], [5.29, 5.53, 0.89], [1.01, 2.96, 3.22], [0.09, 8.51, 9.81], [8.85, 10.23, 2.89], [4.27, 3.03, 0.26], [3.93, 1.84, 2.36], [3.64, 5.83, 7.09], [0.58, 4.33, 10.42], [5.31, 1.07, 6.0], [3.42, 10.51, 8.61], [2.98, 1.41, 6.67]], "Zr": [[6.53, 1.05, 3.27], [2.26, 2.58, 9.07], [2.95, 8.72, 4.16], [5.26, 1.65, 8.71], [4.98, 5.0, 9.02], [2.12, 7.89, 7.76], [6.22, 5.37, 5.9], [9.38, 1.69, 4.65], [9.71, 6.18, 1.13], [9.28, 2.77, 1.24], [2.73, 5.57, 4.69]]}}, "density": {"method": "The volume that VASP's r²SCAN gave after the learned potential's quench.", "known_error": "Against 31 measured amorphous metals it was 3% high on average, and its root-mean-square error in a change was 9%.", "g_per_cm3": 8.55}}